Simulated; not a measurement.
{"material": "P6₃/mmc V₂AlC(0001) on I4/m Ti₄O₅(100)", "family": "joints between two conductors", "design": {"substrate": "Ti4O5", "film": "V2AlC", "fit": 1}, "method": "One abrupt interface between two stoichiometric slabs in vacuum, at 0 K, with the film strained to the substrate. Indices are on the axes of each space group's standard setting. Each crystal was relaxed beforehand in r²SCAN+rVV10 in VASP. The learned potential PET-MAD ranked its faces and endings, and with D3 chose the arrangement, and but for magnetic metals and some other magnets set the film's thinning and inner displacements and each slab's far face, which DFT holds as they are. r²SCAN+rVV10 in our DFT code (PAW, 480 eV, dipole correction) relaxed up to 6 Å on each side of the interface, and the same atoms of each slab alone, for up to three pairs of endings. The values are those of the pair with the highest work of separation less the cost of its two cuts, which is the potential's less what the bare slabs gain in DFT.", "check_against_measurements": {"summary": "The works were compared with published values for 30 pairs. The 6 pairs of solid elements, whose values rest on estimated surface energies, were 0.27 J/m² off (root mean square), but the 24 of a metal on a carbide, nitride or boride, mostly measured as liquid drops and then raised by 28% (the median by which the solid metals' calculated surface energies exceed their liquids' measured surface tensions), were 1.3 J/m² too high on average, and their differences hardly beat predicting none (1.15 against 1.26 J/m²). The work functions of 41 faces, nearly all of elements, were 0.31 eV off, and 0.11 eV too low on average. Works between other compounds, and the distance, are unchecked. About a fifth of the library was added after this comparison: most of its magnets, ordered alloys and semimetals, every crystal of over 24 atoms, and those with Pr, Nd or a noble gas.", "properties": {"work of separation": {"bar": "missed, with an error in a change of 1.18 J/m², against a bar of 0.45 and 1.44 for predicting no change", "least_change_taken_as_resolved": "1.45 J/m²"}, "contact potential": {"bar": "missed, with an error in a change of 0.41 eV, against a bar of 0.30 and 0.82 for predicting no change", "least_change_taken_as_resolved": "0.45 eV"}}}, "warnings": ["Nothing tests how far the two crystals would react in time, or whether this interface could be grown. Other faces, endings or oxygen contents can give very different values."], "substrate": {"formula": "Ti4O5", "space_group": "I4/m", "lattice_lengths_A": [6.59, 6.59, 4.143], "face": "(100)", "cells_in_the_ending": 1, "outer_planes_before_relaxing": "TiO, TiO at 0.7 Å, TiO at 1.4 Å, TiO at 2.0 Å", "on_the_relaxed_bare_face": "each element's outermost atom lies at a depth of 0.0 Å for O and 0.3 Å for Ti", "bare_work_function_eV": 2.79}, "film": {"formula": "V2AlC", "space_group": "P6_3/mmc", "lattice_lengths_A": [2.88, 2.88, 13.097], "face": "(0001)", "cells_in_the_ending": 1, "outer_planes_before_relaxing": "V, C at 1.1 Å, V at 2.3 Å", "on_the_relaxed_bare_face": "each element's outermost atom lies at a depth of 0.0 Å for V, 1.0 Å for C and 4.3 Å for Al", "note": "The lattice lengths are the unstrained crystal's, and the bare levels the strained film's.", "bare_work_function_eV": 4.8}, "fit": "11 cells of V₂AlC(0001) on 3 of Ti₄O₅(100), with [5-4-10] along [01-1], in 81.9 Å² and 196 atoms; the film is strained by +4.9% and −1.1% in the plane and −1.1% along its normal", "values": {"work_of_separation_J_per_m2": 3.55, "shortest_distance_across_A": 2.05, "contact_potential_eV": 2.01}, "standard_errors": {}, "definitions": {"work_of_separation_J_per_m2": "The energy to part the interface into two relaxed slabs, with the film still strained.", "shortest_distance_across_A": "The shortest distance between an atom of the substrate and one of the film.", "contact_potential_eV": "The film's work function less the substrate's, on the bare faces that join."}, "search": ["the learned potential PET-MAD, with D3's dispersion, relaxed 96 placings of 6 pairs of endings, and has a work of separation of 3.88 J/m² for this one", "Ti₄O₅ ends, before relaxing and in one cell of its face, in TiO, TiO at 0.7 Å, TiO at 1.4 Å, TiO at 2.0 Å", "V₂AlC ends, before relaxing and in one cell of its face, in V, C at 1.1 Å, V at 2.3 Å"], "other_endings": ["in the same DFT with Ti₄O₅ ending in O, TiO at 0.7 Å, TiO at 1.3 Å, TiO at 2.0 Å, which ranks 0.74 J/m² behind: contact potential +1.46 eV and work of separation 2.84 J/m², with a bare work function of 3.34 eV for Ti₄O₅ and V–O nearest across (its joined cell's furthest atom, of O, moved 0.62 Å)", "in the same DFT with Ti₄O₅ ending in TiO, TiO at 0.8 Å, O at 1.4 Å, TiO at 2.1 Å, which ranks 1.13 J/m² behind: contact potential +2.19 eV and work of separation 2.53 J/m², with a bare work function of 2.61 eV for Ti₄O₅ and V–O nearest across (its joined cell's furthest atom, of Ti, moved 0.68 Å)"], "bonding": "shortest distance across 2.05 Å (V–O, the film's atom first); contacts within 1.17 times their covalent radii and 0.7 Å of both atoms' shortest: V–O 7.3 per nm² at 2.05–2.30 Å, V–Ti 19.5 per nm² at 2.42–3.22 Å", "structure": {"cell_A": [[4.143, 6.59, 0.0], [-8.287, 6.59, 0.0], [0.0, 0.0, 38.4]], "symbols": "O O Ti O Ti Ti O Ti O O O Ti O Ti Ti O Ti O O O Ti O Ti Ti O Ti O O O Ti O Ti Ti O Ti O O O Ti O Ti Ti O Ti O O O Ti O Ti Ti O Ti O O O Ti O Ti Ti O Ti O O O Ti O Ti Ti O Ti O O O Ti O Ti Ti O Ti O O O Ti O Ti Ti O Ti O O O Ti O Ti Ti O Ti O O O Ti O Ti Ti O Ti O Al V C V Al V C V Al V C V Al V C V Al V C V Al V C V Al V C V Al V C V Al V C V Al V C V Al V C V Al V C V Al V C V Al V C V Al V C V Al V C V Al V C V Al V C V Al V C V Al V C V Al V C V Al V C V", "substrate_atoms": 108, "positions_from_the_learned_potential_A": [[-4.15, 6.39, 6.75], [-2.08, 11.03, 7.18], [-4.15, 4.64, 7.35], [-4.15, 9.22, 7.69], [-2.07, 9.22, 8.04], [-0.0, 7.32, 8.29], [-2.08, 7.22, 8.58], [-6.22, 5.14, 9.19], [-4.15, 11.91, 9.18], [-2.07, 9.84, 9.83], [-4.14, 7.82, 10.4], [-2.07, 7.98, 10.57], [-6.21, 6.01, 11.16], [-4.14, 12.46, 11.24], [-2.07, 10.6, 11.68], [-4.14, 10.48, 11.87], [-4.14, 8.46, 12.41], [-2.07, 8.63, 12.52], [-4.14, 6.59, 13.12], [-2.07, 11.14, 13.72], [-4.15, 4.73, 13.82], [-4.09, 9.3, 14.37], [-2.0, 9.17, 14.57], [-0.04, 7.34, 15.0], [-2.08, 7.14, 15.01], [-6.12, 5.2, 15.69], [-4.05, 11.97, 15.79], [-2.0, 10.01, 16.44], [-4.08, 7.88, 17.05], [-2.0, 8.08, 16.89], [-6.1, 6.05, 17.59], [-4.01, 12.66, 18.24], [-2.02, 10.84, 18.59], [-4.12, 10.71, 18.56], [-4.11, 8.74, 18.88], [-2.02, 8.86, 18.81], [-4.15, 12.98, 6.75], [2.07, 4.44, 7.18], [-4.15, 11.23, 7.35], [-0.0, 2.63, 7.69], [-6.22, 9.22, 8.04], [-4.15, 7.32, 8.29], [-6.22, 7.22, 8.58], [2.07, 5.14, 9.19], [-0.0, 5.32, 9.18], [-6.22, 9.84, 9.83], [-0.0, 1.23, 10.4], [-6.22, 7.98, 10.57], [2.08, 6.01, 11.16], [0.0, 5.87, 11.24], [2.07, 4.01, 11.68], [0.0, 3.89, 11.87], [0.0, 1.87, 12.41], [-6.21, 8.63, 12.52], [-8.29, 6.59, 13.12], [2.07, 4.55, 13.72], [-4.17, 11.33, 13.83], [0.04, 2.71, 14.39], [-6.16, 9.15, 14.55], [-4.16, 7.32, 15.01], [-6.2, 7.13, 14.98], [2.21, 5.23, 15.66], [0.07, 5.43, 15.76], [-6.1, 10.0, 16.39], [0.08, 1.23, 17.04], [-6.14, 8.07, 16.85], [2.2, 6.01, 17.59], [0.12, 6.01, 18.12], [2.13, 4.17, 18.47], [0.1, 4.07, 17.99], [0.03, 2.29, 18.75], [-6.22, 8.77, 18.76], [-0.01, 6.39, 6.75], [-2.08, 4.44, 7.18], [-0.01, 4.64, 7.35], [-0.0, 9.22, 7.69], [-2.07, 2.63, 8.04], [-0.0, 0.73, 8.29], [2.07, 7.22, 8.58], [-2.08, 5.14, 9.19], [-4.15, 5.32, 9.18], [-2.07, 3.25, 9.83], [-0.0, 7.82, 10.4], [2.07, 7.98, 10.57], [-2.07, 6.01, 11.16], [-4.14, 5.87, 11.24], [-2.07, 4.01, 11.68], [-4.14, 3.89, 11.87], [0.0, 8.46, 12.41], [-2.07, 2.04, 12.52], [0.0, 6.59, 13.12], [-2.07, 4.55, 13.72], [-0.02, 4.73, 13.83], [0.06, 9.31, 14.38], [-2.01, 2.63, 14.6], [0.03, 0.72, 15.01], [2.08, 7.22, 15.11], [-2.0, 5.19, 15.69], [-4.08, 5.39, 15.8], [-2.08, 3.38, 16.47], [0.07, 7.84, 17.04], [2.16, 8.06, 17.06], [-2.01, 6.06, 17.61], [-4.06, 6.12, 18.25], [-1.9, 4.18, 18.44], [-3.99, 4.19, 18.62], [-0.03, 8.87, 18.72], [-2.05, 2.21, 19.1], [-1.65, 1.58, 31.65], [0.84, 7.97, 29.47], [1.83, 6.57, 28.37], [-1.69, 1.57, 27.26], [0.8, 7.96, 25.12], [-1.7, 1.55, 23.0], [1.86, 6.56, 21.85], [0.84, 7.95, 20.78], [-2.03, 4.58, 31.65], [-3.68, 4.37, 29.47], [-2.69, 2.97, 28.37], [-2.07, 4.57, 27.26], [-3.72, 4.37, 25.12], [-2.09, 4.55, 22.98], [-2.76, 2.97, 21.91], [-3.78, 4.39, 20.7], [0.23, 6.37, 31.65], [-1.42, 6.17, 29.47], [-0.43, 4.77, 28.37], [0.19, 6.37, 27.26], [-1.46, 6.16, 25.12], [0.19, 6.36, 22.97], [-0.46, 4.75, 21.87], [-1.42, 6.09, 20.72], [-4.67, 5.78, 31.65], [-6.32, 5.57, 29.47], [-1.18, 10.76, 28.37], [-4.71, 5.77, 27.26], [-6.36, 5.56, 25.12], [-4.69, 5.75, 23.02], [-1.21, 10.74, 21.91], [-6.29, 5.6, 20.85], [-2.41, 7.57, 31.65], [-4.06, 7.37, 29.47], [-3.07, 5.97, 28.37], [-2.45, 7.57, 27.26], [-4.1, 7.36, 25.12], [-2.43, 7.55, 22.97], [-3.05, 5.91, 21.89], [-4.06, 7.27, 20.85], [-0.15, 9.37, 31.65], [-1.8, 9.16, 29.47], [-0.81, 7.77, 28.37], [-0.19, 9.36, 27.26], [-1.84, 9.16, 25.12], [-0.21, 9.34, 22.97], [-0.81, 7.72, 21.85], [-1.84, 9.12, 20.79], [-7.3, 6.97, 31.65], [3.47, 6.77, 29.47], [-3.82, 11.96, 28.37], [-7.34, 6.97, 27.26], [3.43, 6.76, 25.12], [-7.32, 7.02, 22.99], [-3.8, 12.02, 21.92], [3.55, 6.81, 20.78], [-5.04, 8.77, 31.65], [-6.7, 8.57, 29.47], [-5.7, 7.17, 28.37], [-5.08, 8.76, 27.26], [-6.74, 8.56, 25.12], [-5.08, 8.8, 22.97], [-5.69, 7.2, 21.91], [-6.61, 8.64, 20.74], [-2.78, 10.57, 31.65], [-4.44, 10.36, 29.47], [-3.44, 8.97, 28.37], [-2.82, 10.56, 27.26], [-4.48, 10.36, 25.12], [-2.84, 10.56, 22.97], [-3.46, 8.98, 21.88], [-4.39, 10.53, 20.72], [0.61, 3.38, 31.65], [-1.05, 3.17, 29.47], [-0.05, 1.78, 28.37], [0.57, 3.37, 27.26], [-1.09, 3.17, 25.12], [0.57, 3.38, 22.96], [-0.02, 1.8, 21.9], [-1.16, 3.14, 20.84], [2.87, 5.18, 31.65], [1.21, 4.97, 29.47], [2.21, 3.57, 28.37], [2.83, 5.17, 27.26], [1.17, 4.97, 25.12], [2.84, 5.19, 22.98], [2.23, 3.62, 21.87], [1.19, 5.0, 20.81]], "relaxed_positions_A": [[-4.15, 6.39, 6.75], [-2.08, 11.03, 7.18], [-4.15, 4.64, 7.35], [-4.15, 9.22, 7.69], [-2.07, 9.22, 8.04], [-0.0, 7.32, 8.29], [-2.08, 7.22, 8.58], [-6.22, 5.14, 9.19], [-4.15, 11.91, 9.18], [-2.07, 9.84, 9.83], [-4.14, 7.82, 10.4], [-2.07, 7.98, 10.57], [-6.21, 6.01, 11.16], [-4.14, 12.46, 11.24], [-2.07, 10.6, 11.68], [-4.14, 10.48, 11.87], [-4.14, 8.46, 12.41], [-2.07, 8.63, 12.52], [-4.14, 6.59, 13.12], [-2.07, 11.14, 13.72], [-4.14, 4.74, 13.8], [-4.14, 9.31, 14.35], [-2.07, 9.18, 14.58], [-0.01, 7.34, 15.04], [-2.07, 7.14, 15.02], [-6.19, 5.19, 15.67], [-4.12, 12.0, 15.77], [-2.06, 10.02, 16.46], [-4.16, 7.87, 17.08], [-2.1, 8.08, 16.89], [-6.19, 6.07, 17.61], [-4.07, 12.65, 18.29], [-2.11, 10.87, 18.65], [-4.22, 10.72, 18.59], [-4.17, 8.76, 18.94], [-2.1, 8.87, 18.82], [-4.15, 12.98, 6.75], [2.07, 4.44, 7.18], [-4.15, 11.23, 7.35], [-0.0, 2.63, 7.69], [-6.22, 9.22, 8.04], [-4.15, 7.32, 8.29], [-6.22, 7.22, 8.58], [2.07, 5.14, 9.19], [-0.0, 5.32, 9.18], [-6.22, 9.84, 9.83], [-0.0, 1.23, 10.4], [-6.22, 7.98, 10.57], [2.08, 6.01, 11.16], [0.0, 5.87, 11.24], [2.07, 4.01, 11.68], [0.0, 3.89, 11.87], [0.0, 1.87, 12.41], [-6.21, 8.63, 12.52], [-8.29, 6.59, 13.12], [2.07, 4.55, 13.72], [-4.15, 11.33, 13.8], [-0.01, 2.72, 14.36], [-6.22, 9.17, 14.57], [-4.13, 7.35, 15.04], [-6.2, 7.14, 15.01], [2.11, 5.19, 15.67], [-0.0, 5.43, 15.73], [-6.16, 10.0, 16.41], [0.0, 1.24, 17.07], [-6.22, 8.08, 16.87], [2.12, 6.01, 17.6], [0.04, 6.0, 18.21], [2.0, 4.2, 18.57], [0.01, 4.08, 18.0], [-0.07, 2.31, 18.81], [-6.3, 8.79, 18.79], [-0.01, 6.39, 6.75], [-2.08, 4.44, 7.18], [-0.01, 4.64, 7.35], [-0.0, 9.22, 7.69], [-2.07, 2.63, 8.04], [-0.0, 0.73, 8.29], [2.07, 7.22, 8.58], [-2.08, 5.14, 9.19], [-4.15, 5.32, 9.18], [-2.07, 3.25, 9.83], [-0.0, 7.82, 10.4], [2.07, 7.98, 10.57], [-2.07, 6.01, 11.16], [-4.14, 5.87, 11.24], [-2.07, 4.01, 11.68], [-4.14, 3.89, 11.87], [0.0, 8.46, 12.41], [-2.07, 2.04, 12.52], [0.0, 6.59, 13.12], [-2.07, 4.55, 13.72], [-0.0, 4.74, 13.79], [0.0, 9.32, 14.36], [-2.09, 2.61, 14.61], [0.02, 0.75, 15.04], [2.08, 7.18, 15.09], [-2.1, 5.18, 15.7], [-4.15, 5.41, 15.77], [-2.16, 3.4, 16.49], [0.0, 7.8, 17.1], [2.09, 8.08, 16.99], [-2.11, 6.07, 17.59], [-4.18, 6.14, 18.32], [-1.95, 4.24, 18.56], [-4.05, 4.24, 18.65], [-0.11, 8.93, 18.77], [-2.15, 2.21, 19.07], [-1.76, 1.62, 31.72], [0.73, 8.01, 29.54], [1.73, 6.61, 28.44], [-1.8, 1.62, 27.33], [0.69, 8.0, 25.19], [-1.78, 1.59, 23.06], [1.78, 6.61, 21.91], [0.75, 8.01, 20.84], [-2.13, 4.62, 31.72], [-3.79, 4.41, 29.54], [-2.79, 3.02, 28.44], [-2.17, 4.61, 27.33], [-3.83, 4.41, 25.19], [-2.16, 4.59, 23.05], [-2.83, 3.01, 21.96], [-3.85, 4.43, 20.77], [0.13, 6.42, 31.72], [-1.53, 6.21, 29.54], [-0.53, 4.81, 28.44], [0.09, 6.41, 27.33], [-1.57, 6.21, 25.19], [0.11, 6.4, 23.03], [-0.53, 4.79, 21.91], [-1.53, 6.13, 20.8], [-4.77, 5.82, 31.72], [-6.42, 5.61, 29.54], [-1.29, 10.81, 28.44], [-4.81, 5.81, 27.33], [-6.46, 5.61, 25.19], [-4.77, 5.79, 23.08], [-1.29, 10.78, 21.97], [-6.37, 5.64, 20.9], [-2.51, 7.61, 31.72], [-4.16, 7.41, 29.54], [-3.17, 6.01, 28.44], [-2.55, 7.61, 27.33], [-4.2, 7.4, 25.19], [-2.51, 7.6, 23.08], [-3.14, 5.95, 21.97], [-4.12, 7.35, 20.94], [-0.25, 9.41, 31.72], [-1.9, 9.21, 29.54], [-0.91, 7.81, 28.44], [-0.29, 9.4, 27.33], [-1.94, 9.2, 25.19], [-0.3, 9.38, 23.05], [-0.9, 7.77, 21.91], [-1.93, 9.18, 20.85], [-7.41, 7.02, 31.72], [3.37, 6.81, 29.54], [-3.92, 12.0, 28.44], [-7.45, 7.01, 27.33], [3.33, 6.8, 25.19], [-7.4, 7.05, 23.07], [-3.88, 12.05, 21.98], [3.48, 6.85, 20.87], [-5.15, 8.81, 31.72], [-6.8, 8.61, 29.54], [-5.81, 7.21, 28.44], [-5.19, 8.81, 27.33], [-6.84, 8.6, 25.19], [-5.16, 8.83, 23.06], [-5.76, 7.23, 21.97], [-6.68, 8.68, 20.81], [-2.89, 10.61, 31.72], [-4.54, 10.4, 29.54], [-3.55, 9.01, 28.44], [-2.93, 10.6, 27.33], [-4.58, 10.4, 25.19], [-2.91, 10.6, 23.06], [-3.52, 9.01, 21.98], [-4.46, 10.54, 20.81], [0.5, 3.42, 31.72], [-1.15, 3.22, 29.54], [-0.16, 1.82, 28.44], [0.46, 3.41, 27.33], [-1.19, 3.21, 25.19], [0.49, 3.41, 23.04], [-0.09, 1.83, 21.96], [-1.21, 3.17, 20.9], [2.76, 5.22, 31.72], [1.11, 5.01, 29.54], [2.1, 3.62, 28.44], [2.72, 5.21, 27.33], [1.07, 5.01, 25.19], [2.76, 5.21, 23.06], [2.15, 3.66, 21.94], [1.14, 5.03, 20.85]], "largest_force_eV_per_A": 0.059}, "run_times": ["structure search with the learned potential PET-MAD and D3 (196 atoms): 627 s on 16 vCPUs (Intel Xeon).", "r²SCAN+rVV10 relaxation of a slab in our DFT code, 7 runs (88 to 196 atoms): 39 to 1,759 s each on 16 vCPUs (AMD EPYC, Intel Xeon).", "r²SCAN+rVV10 single point of a slab in our DFT code, 6 runs (88 to 196 atoms): 20 to 729 s each on 16 vCPUs (AMD EPYC, Intel Xeon).", "r²SCAN+rVV10 single point of a slab in our DFT code (196 atoms): 425 s on 60 vCPUs (Intel Xeon)."]}